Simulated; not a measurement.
{"formula": "Mg6RhAu2", "space_group": "P-3m1", "property": "plasma frequency and Fermi velocity", "method": {"name": "r²SCAN", "program": "The DFT code and BoltzTraP2 26.3.1", "known_error": "In our tests on 28 metals, its plasma frequencies missed the measured ones by 13% in the median and were mostly too high, most of all in the magnets Fe and FeSn, at 1.7 and 2.6 times the measured."}, "notes": ["BoltzTraP2 interpolated the bands from 429 irreducible k-points. The sums over the Fermi surface are at 300 K, without spin–orbit coupling. The plasma frequency is Drude's, unscreened. All electrons are taken to have one mean free path λ, which isn't calculated. Correlations that make electrons heavier are left out."], "values": {"plasma_frequency_eV": 6.12, "rms_fermi_velocity_1e5_m_per_s": 8.76, "resistivity_times_mean_free_path_1e-16_ohm_m2": 11.8, "lowest_plasma_frequency_eV": 5.74, "highest_plasma_frequency_eV": 6.31, "resistivity_times_mean_free_path_along_best_axis_1e-16_ohm_m2": 11.2, "resistivity_times_mean_free_path_along_worst_axis_1e-16_ohm_m2": 13.1}, "structure": {"cell": {"a": 4.637, "c": 8.617}, "sites": [["Mg", "2c", 0, 0, 0.2987], ["Mg", "2d", "1/3", "2/3", 0.0847], ["Mg", "2d", "1/3", "2/3", 0.4382], ["Rh", "1a", 0, 0, 0], ["Au", "2d", "1/3", "2/3", 0.7595]], "relaxed_in": "r²SCAN", "starting_structure": "a calculated one from the Alexandria database"}, "ground_state": {"method": "r²SCAN", "program": "dft", "energy_above_hull_meV_per_atom": 84, "magnetic_order": "none"}, "notes_on_the_results": {"notes": ["The plasma frequency is 6.31 eV in the ab plane and 5.74 along c, with a root mean square of 6.12. On their own k-mesh, these sums have 0.33 states per eV and atom at the Fermi level.", "The resistivity times λ is 11.2 × 10⁻¹⁶ Ω m² in the ab plane and 13.1 along c, with a harmonic mean of 11.8."]}, "run_times": {"this_property": ["r²SCAN single point with band energies (9 atoms, 375 k-points, bands at 69 k-points): 11 s on 4 vCPUs (AMD EPYC).", "r²SCAN single point with band energies, 4 runs (9 atoms, 375 k-points): from 8 s (bands at 429 k-points) to 27 s (bands at 320 k-points) on 16 vCPUs, summing to 63 s.", "BoltzTraP2, band interpolation and Boltzmann transport, 3 runs (9 atoms, 6 bands): from 18 s (69 irreducible k-points) to 20 s (429 irreducible k-points) on 4 vCPUs (AMD EPYC), summing to 57 s.", "Together these used 21 vCPU-minutes."]}}